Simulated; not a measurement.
{"series": "AlN with n Nd on cation sites, in a cell of 48 formula units, stress-free", "what_changes": "the number n", "about": "These values are gathered from the members' own records, and the series may have further members that aren't given here. A pair of members is compared in the methods that have both. The methods disagree on it if two put it in opposite orders, each by more than any stated margin, and it's otherwise too close to tell if one is within that margin. Signs are counted likewise. A percentage is null where the mean size is within the margin. Agreement between methods doesn't show that they're right.", "quantities": [{"quantity": "the rock salt phase's energy over the wurtzite phase's, in meV per formula unit", "methods_and_checks": ["DFT, from structures that the learned potential PET-MAD proposed. Each semilocal functional has its own relaxations, and any other method is a single point on those of r²SCAN+rVV10. Rock salt's cations are always quasi-random. The nearest checks against measurements follow, for r²SCAN+rVV10. The dopant's share past which rock salt is lower than wurtzite, against where it first appears in films: 33% off on 4 values (mark 25%). This missed our marks. It's 49% against 35 to 40% in AlScN, 37% against 58% in ZnMgO, and 19% against 30% in AlCrN."], "members": [{"member": "n = 0 (Al48N48)", "r²SCAN+rVV10": 300.9, "r²SCAN": 342.2, "PBEsol": 208.7, "LDA": 194.0, "HSE06": 290.4, "RPA@r²SCAN": 313.4}, {"member": "n = 2 (Al46Nd2N48)", "r²SCAN+rVV10": 401.6, "r²SCAN": 442.5, "PBEsol": 293.7, "LDA": 287.1, "HSE06": 389.0}, {"member": "n = 4 (Al44Nd4N48)", "r²SCAN+rVV10": 427.9, "r²SCAN": 464.9, "PBEsol": 323.9, "LDA": 319.7, "HSE06": 418.7}, {"member": "n = 8 (Al40Nd8N48)", "note": "No value, as the rock salt phase distorted past our own limit of 0.40 Å rms."}, {"member": "n = 12 (Al36Nd12N48)", "note": "No value, as the rock salt phase distorted past our own limit of 0.40 Å rms."}, {"member": "n = 16 (Al32Nd16N48)", "note": "No value, as the rock salt phase distorted past our own limit of 0.40 Å rms."}], "agreement": {"margin": 2.0, "all methods": {"on_each_member's_sign": {"agree": 3, "disagree": 0}, "on_each_pair's_order": {"agree": 3, "disagree": 0}}, "r²SCAN against r²SCAN+rVV10": {"on_each_member's_sign": {"agree": 3, "disagree": 0}, "on_each_pair's_order": {"agree": 3, "disagree": 0}, "mean_difference": 39.7, "mean_absolute_difference_as_percent_of_the_mean_size": 10.5, "mean_absolute_difference_in_changes_between_members_as_percent_of_their_mean_size": 3.4}, "PBEsol against r²SCAN+rVV10": {"on_each_member's_sign": {"agree": 3, "disagree": 0}, "on_each_pair's_order": {"agree": 3, "disagree": 0}, "mean_difference": -101.0, "mean_absolute_difference_as_percent_of_the_mean_size": 26.9, "mean_absolute_difference_in_changes_between_members_as_percent_of_their_mean_size": 12.4}, "LDA against r²SCAN+rVV10": {"on_each_member's_sign": {"agree": 3, "disagree": 0}, "on_each_pair's_order": {"agree": 3, "disagree": 0}, "mean_difference": -110.0, "mean_absolute_difference_as_percent_of_the_mean_size": 29.2, "mean_absolute_difference_in_changes_between_members_as_percent_of_their_mean_size": 6.0}, "HSE06 against r²SCAN+rVV10": {"on_each_member's_sign": {"agree": 3, "disagree": 0}, "on_each_pair's_order": {"agree": 3, "disagree": 0}, "mean_difference": -10.8, "mean_absolute_difference_as_percent_of_the_mean_size": 2.9, "mean_absolute_difference_in_changes_between_members_as_percent_of_their_mean_size": 2.7}}}, {"quantity": "the wurtzite phase's gap, in eV", "methods_and_checks": ["DFT, from structures that the learned potential PET-MAD proposed. Each semilocal functional has its own relaxations, and any other method is a single point on those of r²SCAN+rVV10. The gap counts a defect's level. The nearest checks against measurements follow. The HSE06 gap, against AlScN, AlBN, AlYN and ZnMgO films: 12% off on 13 values (mark 10%); the changes are 39% off; 7 of 8 go the right way. This missed our marks."], "members": [{"member": "n = 0 (Al48N48)", "r²SCAN+rVV10": 4.89, "r²SCAN": 4.9, "PBEsol": 4.11, "LDA": 4.42, "HSE06": 5.63, "G₀W₀@r²SCAN": 6.42}, {"member": "n = 2 (Al46Nd2N48)", "r²SCAN+rVV10": 4.34, "r²SCAN": 4.36, "PBEsol": 3.64, "LDA": 3.89, "HSE06": 5.11}, {"member": "n = 4 (Al44Nd4N48)", "r²SCAN+rVV10": 3.81, "r²SCAN": 3.83, "PBEsol": 3.16, "LDA": 3.34, "HSE06": 4.58}, {"member": "n = 8 (Al40Nd8N48)", "r²SCAN+rVV10": 3.34, "r²SCAN": 3.37, "PBEsol": 2.76, "LDA": 2.88, "HSE06": 4.08}, {"member": "n = 12 (Al36Nd12N48)", "r²SCAN+rVV10": 2.72, "r²SCAN": 2.76, "PBEsol": 2.31, "LDA": 2.3, "HSE06": 3.45}, {"member": "n = 16 (Al32Nd16N48)", "r²SCAN+rVV10": 2.56, "r²SCAN": 2.59, "PBEsol": 2.12, "LDA": 2.18, "HSE06": 3.26}], "agreement": {"margin": 0.03, "all methods": {"on_each_member's_sign": {"agree": 6, "disagree": 0}, "on_each_pair's_order": {"agree": 15, "disagree": 0}}, "r²SCAN against r²SCAN+rVV10": {"on_each_member's_sign": {"agree": 6, "disagree": 0}, "on_each_pair's_order": {"agree": 15, "disagree": 0}, "mean_difference": 0.025, "mean_absolute_difference_as_percent_of_the_mean_size": 0.7, "mean_absolute_difference_in_changes_between_members_as_percent_of_their_mean_size": 1.1}, "PBEsol against r²SCAN+rVV10": {"on_each_member's_sign": {"agree": 6, "disagree": 0}, "on_each_pair's_order": {"agree": 15, "disagree": 0}, "mean_difference": -0.593, "mean_absolute_difference_as_percent_of_the_mean_size": 16.4, "mean_absolute_difference_in_changes_between_members_as_percent_of_their_mean_size": 15.9}, "LDA against r²SCAN+rVV10": {"on_each_member's_sign": {"agree": 6, "disagree": 0}, "on_each_pair's_order": {"agree": 15, "disagree": 0}, "mean_difference": -0.442, "mean_absolute_difference_as_percent_of_the_mean_size": 12.2, "mean_absolute_difference_in_changes_between_members_as_percent_of_their_mean_size": 3.6}, "HSE06 against r²SCAN+rVV10": {"on_each_member's_sign": {"agree": 6, "disagree": 0}, "on_each_pair's_order": {"agree": 15, "disagree": 0}, "mean_difference": 0.742, "mean_absolute_difference_as_percent_of_the_mean_size": 20.5, "mean_absolute_difference_in_changes_between_members_as_percent_of_their_mean_size": 2.8}}}, {"quantity": "the barrier to uniform reversal by the layered hexagonal structure, in meV per formula unit", "methods_and_checks": ["DFT, from structures that the learned potential PET-MAD proposed. Each semilocal functional has its own relaxations, and any other method is a single point on those of r²SCAN+rVV10. A barrier is its top over the starting state, so it leaves out the larger climb from any lower structure on the way. Barriers have no measured values. The nearest checks against measurements follow, for r²SCAN+rVV10. The steepest slope of a uniform reversal's energy against its polarisation, in stress-free cells, against alloy films' coercive fields: 4.0 times as large on 9 values (mark 50%). This missed our marks. In clamped AlScN it's 6 times. Films switch by nuclei and moving walls. That slope's relative changes, against those of coercive fields: the changes are 39% off; 12 of 14 go the right way. This met our marks."], "members": [{"member": "n = 0 (Al48N48)", "r²SCAN+rVV10": 226.2, "r²SCAN": 234.8, "PBEsol": 194.5, "LDA": 194.1, "HSE06": 223.6, "RPA@r²SCAN": 243.0}, {"member": "n = 2 (Al46Nd2N48)", "r²SCAN+rVV10": 253.0, "r²SCAN": 262.1, "PBEsol": 211.6, "LDA": 212.4, "HSE06": 247.6}, {"member": "n = 4 (Al44Nd4N48)", "r²SCAN+rVV10": 260.5, "r²SCAN": 269.0, "PBEsol": 214.8, "LDA": 216.4, "HSE06": 253.9}, {"member": "n = 8 (Al40Nd8N48)", "r²SCAN+rVV10": 302.1, "r²SCAN": 308.1, "PBEsol": 250.5, "LDA": 255.7, "HSE06": 291.8}, {"member": "n = 12 (Al36Nd12N48)", "r²SCAN+rVV10": 318.9, "r²SCAN": 323.6, "PBEsol": 261.5, "LDA": 266.7, "HSE06": 310.7}, {"member": "n = 16 (Al32Nd16N48)", "note": "No value, as the reversed state had 1 of its 24 columns turn back."}], "agreement": {"margin": 2.0, "all methods": {"on_each_member's_sign": {"agree": 5, "disagree": 0}, "on_each_pair's_order": {"agree": 10, "disagree": 0}}, "r²SCAN against r²SCAN+rVV10": {"on_each_member's_sign": {"agree": 5, "disagree": 0}, "on_each_pair's_order": {"agree": 10, "disagree": 0}, "mean_difference": 7.38, "mean_absolute_difference_as_percent_of_the_mean_size": 2.7, "mean_absolute_difference_in_changes_between_members_as_percent_of_their_mean_size": 4.9}, "PBEsol against r²SCAN+rVV10": {"on_each_member's_sign": {"agree": 5, "disagree": 0}, "on_each_pair's_order": {"agree": 10, "disagree": 0}, "mean_difference": -45.6, "mean_absolute_difference_as_percent_of_the_mean_size": 16.7, "mean_absolute_difference_in_changes_between_members_as_percent_of_their_mean_size": 26.3}, "LDA against r²SCAN+rVV10": {"on_each_member's_sign": {"agree": 5, "disagree": 0}, "on_each_pair's_order": {"agree": 10, "disagree": 0}, "mean_difference": -43.1, "mean_absolute_difference_as_percent_of_the_mean_size": 15.8, "mean_absolute_difference_in_changes_between_members_as_percent_of_their_mean_size": 19.6}, "HSE06 against r²SCAN+rVV10": {"on_each_member's_sign": {"agree": 5, "disagree": 0}, "on_each_pair's_order": {"agree": 10, "disagree": 0}, "mean_difference": -6.62, "mean_absolute_difference_as_percent_of_the_mean_size": 2.4, "mean_absolute_difference_in_changes_between_members_as_percent_of_their_mean_size": 7.8}}}, {"quantity": "the barrier on the lowest free path found, in meV per formula unit", "methods_and_checks": ["DFT, from structures that the learned potential PET-MAD proposed. Each semilocal functional has its own relaxations, and any other method is a single point on those of r²SCAN+rVV10. A barrier is its top over the starting state, so it leaves out the larger climb from any lower structure on the way. On a free path the rows of atoms needn't reverse in step, so its barrier depends on the cell's size. The main method is r²SCAN+rVV10. The other methods have only the saddle that is highest in the main one. Barriers have no measured values. The nearest checks against measurements follow, for r²SCAN+rVV10. The steepest slope of a uniform reversal's energy against its polarisation, in stress-free cells, against alloy films' coercive fields: 4.0 times as large on 9 values (mark 50%). This missed our marks. In clamped AlScN it's 6 times. Films switch by nuclei and moving walls. That slope's relative changes, against those of coercive fields: the changes are 39% off; 12 of 14 go the right way. This met our marks."], "members": [{"member": "n = 0 (Al48N48)", "r²SCAN+rVV10": 95.0, "r²SCAN": 91.4, "PBEsol": 92.5, "LDA": 96.0, "HSE06": 92.0}, {"member": "n = 2 (Al46Nd2N48)", "r²SCAN+rVV10": 81.7, "r²SCAN": 77.3, "PBEsol": 80.8, "LDA": 84.5, "HSE06": 77.6}, {"member": "n = 4 (Al44Nd4N48)", "r²SCAN+rVV10": 65.0, "r²SCAN": 60.1, "PBEsol": 66.3, "LDA": 69.5, "HSE06": 60.3}, {"member": "n = 8 (Al40Nd8N48)", "note": "Its own record lists a doubt. The free path's top lies at 1.65 eV a cell in PET-MAD and 3.07 in r²SCAN+rVV10, where an atom has moved 0.11 Å from the path. So the search is a poor guide here, and it wasn't tested that this saddle still joins the two states.", "r²SCAN+rVV10": 64.0, "r²SCAN": 56.9, "PBEsol": 69.2, "LDA": 72.5, "HSE06": 56.7}, {"member": "n = 12 (Al36Nd12N48)", "r²SCAN+rVV10": 58.3, "r²SCAN": 54.5, "PBEsol": 55.0, "LDA": 58.5, "HSE06": 50.3}, {"member": "n = 16 (Al32Nd16N48)", "note": "No value, for a reason that its own record gives."}], "agreement": {"margin": 2.0, "all methods": {"on_each_member's_sign": {"agree": 5, "disagree": 0}, "on_each_pair's_order": {"agree": 9, "disagree": 1}}, "r²SCAN against r²SCAN+rVV10": {"on_each_member's_sign": {"agree": 5, "disagree": 0}, "on_each_pair's_order": {"agree": 9, "disagree": 0, "too_close_to_tell": 1}, "mean_difference": -4.76, "mean_absolute_difference_as_percent_of_the_mean_size": 6.5, "mean_absolute_difference_in_changes_between_members_as_percent_of_their_mean_size": 8.9}, "PBEsol against r²SCAN+rVV10": {"on_each_member's_sign": {"agree": 5, "disagree": 0}, "on_each_pair's_order": {"agree": 9, "disagree": 0, "too_close_to_tell": 1}, "mean_difference": -0.04, "mean_absolute_difference_as_percent_of_the_mean_size": 3.6, "mean_absolute_difference_in_changes_between_members_as_percent_of_their_mean_size": 22.8}, "LDA against r²SCAN+rVV10": {"on_each_member's_sign": {"agree": 5, "disagree": 0}, "on_each_pair's_order": {"agree": 9, "disagree": 0, "too_close_to_tell": 1}, "mean_difference": 3.4, "mean_absolute_difference_as_percent_of_the_mean_size": 4.7, "mean_absolute_difference_in_changes_between_members_as_percent_of_their_mean_size": 22.1}, "HSE06 against r²SCAN+rVV10": {"on_each_member's_sign": {"agree": 5, "disagree": 0}, "on_each_pair's_order": {"agree": 9, "disagree": 0, "too_close_to_tell": 1}, "mean_difference": -5.42, "mean_absolute_difference_as_percent_of_the_mean_size": 7.4, "mean_absolute_difference_in_changes_between_members_as_percent_of_their_mean_size": 14.5}}}, {"quantity": "the polarisation that reverses by the layered hexagonal structure, in μC/cm²", "methods_and_checks": ["DFT, from structures that the learned potential PET-MAD proposed. Each semilocal functional has its own relaxations, and any other method is a single point on those of r²SCAN+rVV10. The nearest checks against measurements follow, for r²SCAN+rVV10. The polarisation, against the remanent one of AlScN, AlBN, AlYN, AlGdN, GaScN and ZnMgO films: 7% off on 15 values (mark 10%); the changes are 37% off; 6 of 6 go the right way. This met our marks."], "members": [{"member": "n = 0 (Al48N48)", "r²SCAN+rVV10": 135.0, "r²SCAN": 134.7, "PBEsol": 133.8, "LDA": 136.0}, {"member": "n = 2 (Al46Nd2N48)", "r²SCAN+rVV10": 131.7, "r²SCAN": 131.4, "PBEsol": 130.5, "LDA": 132.6}, {"member": "n = 4 (Al44Nd4N48)", "r²SCAN+rVV10": 127.4, "r²SCAN": 127.1, "PBEsol": 126.1, "LDA": 128.2}, {"member": "n = 8 (Al40Nd8N48)", "r²SCAN+rVV10": 122.0, "r²SCAN": 121.6, "PBEsol": 120.6, "LDA": 122.7}, {"member": "n = 12 (Al36Nd12N48)", "r²SCAN+rVV10": 115.1, "r²SCAN": 114.7, "PBEsol": 113.7, "LDA": 115.7}, {"member": "n = 16 (Al32Nd16N48)", "note": "No value, as the reversed state had 1 of its 24 columns turn back."}], "agreement": {"margin": 0.3, "all methods": {"on_each_member's_sign": {"agree": 5, "disagree": 0}, "on_each_pair's_order": {"agree": 10, "disagree": 0}}, "r²SCAN against r²SCAN+rVV10": {"on_each_member's_sign": {"agree": 5, "disagree": 0}, "on_each_pair's_order": {"agree": 10, "disagree": 0}, "mean_difference": -0.34, "mean_absolute_difference_as_percent_of_the_mean_size": 0.3, "mean_absolute_difference_in_changes_between_members_as_percent_of_their_mean_size": 0.6}, "PBEsol against r²SCAN+rVV10": {"on_each_member's_sign": {"agree": 5, "disagree": 0}, "on_each_pair's_order": {"agree": 10, "disagree": 0}, "mean_difference": -1.3, "mean_absolute_difference_as_percent_of_the_mean_size": 1.0, "mean_absolute_difference_in_changes_between_members_as_percent_of_their_mean_size": 1.2}, "LDA against r²SCAN+rVV10": {"on_each_member's_sign": {"agree": 5, "disagree": 0}, "on_each_pair's_order": {"agree": 10, "disagree": 0}, "mean_difference": 0.8, "mean_absolute_difference_as_percent_of_the_mean_size": 0.6, "mean_absolute_difference_in_changes_between_members_as_percent_of_their_mean_size": 2.0}}}]}